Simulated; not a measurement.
{"formula": "Ba5In3", "space_group": "P4/ncc", "property": "magnetic ground state among collinear orders", "method": {"name": "r²SCAN", "program": "dft", "known_error": "On metals with no moment on V to Ni or in an f shell in our tests, it told rightly whether a magnet has a net moment or is an antiferromagnet in 4 of 7, gave moments to 7 of 18 that have no magnetic order, and made weak magnets' moments several times too large. Its competing phases and elements may have used any of our builds. Put on one zero, their energies agreed within 0.13 meV per atom in nine of ten, but about one magnetic run in fifty ended in another state."}, "notes": ["The moments are spins alone, and a site's is that within a sphere whose radius is about 0.4 of its atom's shortest bond.", "A label such as Ba1 counts that element's sites, in the structure's order.", "The polarisation is averaged over about 0.1 eV."], "caution": "Some of these results are doubtful; see the notes after them.", "structure": {"origin_choice": 2, "cell": {"a": 9.12, "c": 17.706}, "sites": [["Ba", "4c", 0.25, 0.25, 0.2279], ["Ba", "16g", 0.0583, 0.5811, 0.1061], ["In", "4c", 0.25, 0.25, 0.0114], ["In", "8f", 0.1404, 0.8596, 0.25]], "relaxed_in": "r²SCAN", "starting_structure": "a calculated one from the Alexandria database"}, "values": {"magnetic_order": "ferromagnetic", "kind_of_order_is_decided_in_this_method": true, "net_moment_μB_per_formula_unit": 0.7, "magnetisation_T": 0.022, "site_moments_μB": {"Ba1": 0.04, "Ba2": 0.05, "In1": -0.32, "In2": 0.04}, "spin_polarisation_at_fermi_level_percent": 62, "list_of_orders": [{"order": "parallel spins", "energy_meV_per_magnetic_atom": 0}, {"order": "spins opposed in none of the In1–In1 pairs at 6.46 Å and all at 8.85 Å", "energy_meV_per_magnetic_atom": 13.7}, {"order": "spins opposed in none of the In1–In1 pairs at 6.46 Å and half at 8.85 Å", "energy_meV_per_magnetic_atom": 22}, {"order": "spins opposed in half of the In1–In1 pairs at 6.46 Å and half at 8.85 Å", "energy_meV_per_magnetic_atom": 30}]}, "ground_state": {"method": "r²SCAN", "program": "dft", "energy_above_hull_meV_per_atom": 20}, "notes_on_the_results": {"notes": ["By their coarse meshes of k-points, the list's energies can be several meV off.", "DFT often gives a metal weak moments that the real one lacks, so this one's may not be real.", "This is the lowest state found from ten collinear starts. The list's distances and energies, per magnetic atom, are from rougher runs with fewer k-points, on the structure relaxed from parallel spins. With the two compared states relaxed and with the full k-points, the best other state lies 9.1 meV per magnetic atom higher. The list leaves out further states, from +40 up. The atoms that count as magnetic here are 1/3 of the In."]}}